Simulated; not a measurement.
{"formula": "TmAu2", "space_group": "I4/mmm", "property": "relaxed structure and ground state", "method": {"name": "r²SCANh", "program": "our DFT code", "in_general": "The crystal is relaxed with density functional theory in our DFT code, a plane-wave PAW code, using r²SCANh, a hybrid of r²SCAN with a tenth of exact exchange, with spin. DFT starts from a learned potential's guess (PET-MAD or PET-OMat) where that lies near the starting structure, and from the starting structure too where the guess goes far. A few collinear magnetic orders are tried wherever a moment survives, and the relaxation keeps the starting symmetry unless such an order lowers it. All this is at 0 K, for perfectly ordered crystals, without zero-point energy, spin–orbit coupling, a Hubbard U or long-range dispersion forces. Here r²SCAN relaxes each crystal first and searches its magnetic orders. r²SCANh then relaxes it again on a coarser k-mesh, and its energy is corrected to the usual mesh by the change that r²SCAN shows between the two. That leaves an error of about 2 meV per atom in an insulator, and up to 20 in a metal. Where both functionals give a crystal no moments and a gap of over 0.15 eV, and r²SCAN shows that the coarser mesh displaces its structure, that is corrected in the same way.", "caveats": ["Holding 4f in the core can leave false steps in formation energy against La and Lu, which keep it in the valence. We haven't measured them in r²SCANh. A frozen 4f shell overstates the lanthanides' contraction. In our r²SCAN tests against measured cells, insulators' volumes were typically 2% too large with Pr or Nd and 1 to 2% too small with Dy to Tm, against 0.5% too large with Y, La or Lu.", "Our PAW files hold the 4f electrons of Tm in the core, as those of a trivalent ion, so its 4f moments and levels are left out unless a method treats that shell by name."]}, "notes": ["Tm is calculated as trivalent, with its 4f electrons held in the core, so their moment and levels are left out. Its PAW file is pslibrary's, regenerated by Quantum ESPRESSO 7.5's atomic code with an added f projector that was set by agreement with VASP.", "Holding 4f in the core can leave false steps in formation energy against La and Lu, which keep it in the valence. We haven't measured them in r²SCANh. A frozen 4f shell overstates the lanthanides' contraction. In our r²SCAN tests against measured cells, insulators' volumes were typically 2% too large with Pr or Nd and 1 to 2% too small with Dy to Tm, against 0.5% too large with Y, La or Lu.", "r²SCANh began from r²SCAN's result, and ran on a coarser k-mesh. Its energy is corrected to the usual mesh by the change that r²SCAN shows between the two, which in a metal leaves it uncertain by 5 to 20 meV per atom."], "structure": {"cell": {"a": 3.662, "c": 8.903}, "sites": [["Tm", "2a", 0, 0, 0], ["Au", "4e", 0, 0, 0.3357]], "relaxed_in": "r²SCANh", "starting_structure": "a measured one from the Crystallography Open Database", "before_relaxation": {"space_group": "I4/mmm", "cell": {"a": 3.644, "c": 8.896}, "sites": [["Tm", "2a", 0, 0, 0], ["Au", "4e", 0, 0, 0.333]]}}, "values": {"volume_Å3_per_atom": 19.89, "density_g_per_cm3": 15.66, "formation_energy_eV_per_atom": -0.969, "band_gap_eV": 0.0, "magnetic_order_without_4f_moments": "none"}, "measured": ["Measured at an unlisted temperature: a = 3.644 Å and c = 8.896 Å (Atoji, The Journal of Chemical Physics, 1970; COD 1510472). The relaxed volume is 1.1% larger. In the measured cell, the relaxed fractional coordinates put every atom within 0.03 Å of its measured place."], "notes_on_the_results": {"notes": ["Relaxed TmAu₂: space group I4/mmm, 3 atoms in the primitive cell, 19.89 Å³ per atom, 15.66 g/cm³", "Neighbours: Tm has 10 Au (8 at 2.97 and 2 at 2.99 Å) and 4 Tm at 3.66 Å. Au has 5 Au (1 at 2.93 and 4 at 3.00 Å) and 5 Tm (4 at 2.97 and 1 at 2.99 Å).", "Formation energy: −0.969 eV per atom, from hcp Tm (space group P6_3/mmc, with weak ferromagnetic 5d moments in r²SCANh) and fcc Au (space group Fm-3m).", "Magnetism: no moments. Tm's 4f moment is left out, since its 4f electrons are held in the core. No lower state with moments came from a search in r²SCAN.", "r²SCAN had relaxed the crystal to 20.00 Å³ per atom.", "Band gap (r²SCANh): none, so it is a metal."]}, "run_times": {"this_calculation": ["Our DFT code, r²SCAN single point, 6 runs (3 atoms): from 4 s (512 k-points, light settings) to 11 s (432 k-points) on 4 vCPUs, summing to 42 s.", "Our DFT code, r²SCAN relaxation (3 atoms, 600 k-points, 5 steps): 9 s on 4 vCPUs (AMD EPYC).", "Our DFT code, r²SCAN relaxation (3 atoms, 3,888 k-points, 4 steps): 6 s on 16 vCPUs (AMD EPYC).", "Our DFT code, r²SCANh relaxation (3 atoms, 432 k-points, 4 steps): 1.9 min on 16 vCPUs (AMD EPYC).", "Together these used 36 vCPU-minutes."]}}